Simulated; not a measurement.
{"formula": "MgFeTeO6", "space_group": "P312", "property": "dielectric response", "method": {"name": "r²SCAN+U (U = 2.5 eV on Fe) finite displacements for the vibrations and the Born charges, by forces and Berry phases, and HSE06 perturbation theory for the electronic permittivity, at 0 K, in its magnetic order and averaged over that order's domains", "program": "dft", "known_error": "In our tests of this method on magnetic insulators in which HSE06 gave a value, most of them with a U, the electronic permittivity was typically 5% from the measured one (12 crystals, whose mean errors reached 10%), and the static one typically 7% (15, many measured at room temperature, whose mean errors reached 21%)."}, "notes": ["Perturbation theory here doesn't take r²SCAN with spin, so the electronic permittivity is HSE06's, on the same structure.", "The indices and the reflectance, at normal incidence, hold well below the gap and above the vibrations, and the polarisability is by Clausius and Mossotti's relation. A single permittivity is a mean over directions, and the single index and the reflectance follow from the mean electronic permittivity. The principal indices are listed lowest first, and the birefringence is their spread.", "Tensors have x along a and y in the plane of a and b, and a Born tensor is that of the atom at its site's listed position, with a row for each direction of the field.", "The listed frequencies are harmonic, at Γ and transverse, with each degenerate set given once. Stability away from Γ wasn't calculated.", "The static permittivity is for a cell that keeps its shape, so it leaves out any part from a piezoelectric strain.", "The values leave out spin–orbit coupling.", "The remaining notes are on the crystal's structure and ground state.", "In our tests on oxides, the gap in r²SCAN with a U missed measured ones by 0.5 eV on average, and was about as often too wide as too narrow.", "r²SCAN+U can choose the wrong magnetic order, or give one to a crystal that really has none."], "caution": "Some of these results are doubtful; see the notes after them.", "values": {"static_permittivity": 12.6, "electronic_permittivity": 4.82, "ionic_permittivity": 7.73, "refractive_index": 2.2, "principal_refractive_indices": [1.851, 2.349, 2.349], "birefringence": 0.498, "reflectance_below_the_gap": 0.14, "electronic_polarisability_Å3_per_formula_unit": 13.3, "static_permittivity_tensor": [[14.7, 0, 0], [0, 14.7, 0], [0, 0, 8.29]], "electronic_permittivity_tensor": [[5.52, 0, 0], [0, 5.52, 0], [0, 0, 3.43]], "born_charges_e": [{"site": "Mg", "mean": 2.56, "tensor": [[2.35, 0, 0], [0, 2.35, 0], [0, 0, 2.97]]}, {"site": "Fe", "mean": 3.63, "tensor": [[4.4, 0, 0], [0, 4.4, 0], [0, 0, 2.07]]}, {"site": "Te", "mean": 5.13, "tensor": [[6.47, 0, 0], [0, 6.47, 0], [0, 0, 2.46]]}, {"site": "O", "mean": -1.89, "tensor": [[-2.37, -0.72, 0.07], [-0.76, -2.04, 0.32], [-0.07, 0.47, -1.25]]}], "infrared_active_frequencies_cm-1": [161, 240, 247, 279, 294, 307, 369, 442, 492, 520, 604, 622, 676], "permittivity_that_each_adds": [0.0, 1.08, 0.26, 0.17, 0.2, 2.86, 0.13, 0.39, 2.15, 0.17, 0.03, 0.17, 0.12], "other_optical_frequencies_cm-1": [396, 591, 694], "highest_polar_longitudinal_frequency_cm-1": 725}, "structure": {"cell": {"a": 5.022, "c": 4.543}, "sites": [["Mg", "1a", 0, 0, 0], ["Fe", "1d", "1/3", "2/3", 0.5], ["Te", "1f", "2/3", "1/3", 0.5], ["O", "6l", -0.0023, 0.3539, 0.7313]], "relaxed_in": "r²SCAN+U (U = 2.5 eV on Fe)", "starting_structure": "a guess, made by putting other elements into a structure that a learned potential had relaxed, and scaling its cell"}, "ground_state": {"method": "r²SCAN+U", "program": "dft", "energy_above_hull_meV_per_atom": 101, "magnetic_order": "antiferromagnetic"}, "notes_on_the_results": {"notes": ["Of the 7.73 that the ions add to the mean permittivity, 2.86 comes from the vibration at 307 cm⁻¹ (kinetic energy 78% O and 18% Te), 2.15 from that at 492 cm⁻¹ (87% O and 11% Fe) and 1.08 from that at 240 cm⁻¹ (59% Mg and 41% O). The polar vibrations' mean frequency, weighted by what each adds and taken over inverse squares, is 330 cm⁻¹.", "The lowest optical vibration's kinetic energy is 53% Fe and 38% Te, and the highest one's 100% O.", "Where the gap without exact exchange is narrow or closed, as it is here, HSE06's electronic permittivity can be far off.", "For comparison, the crystal was relaxed again and calculated wholly in PBEsol, with a U of 3.5 eV on Fe. Its volume there is 0.3% larger. Its gap on the k-mesh is then 0.62 eV. That gives a mean electronic permittivity of 6.36 and a static one of 14.8, with the lowest vibration at 154 cm⁻¹. That relaxation, and any run in PBEsol with phonons or Berry phases, count in this record's times, but not in its values.", "The remaining notes are on the crystal's structure and ground state.", "In its magnetic order, a distortion strains the crystal by up to 2.6% and shifts atoms by up to 0.07 Å, which is averaged out in the structure that is given."]}, "run_times": {"this_property": ["r²SCAN+U finite-difference Γ-point phonons with their ground state (18 atoms, 180 k-points, spin-polarised): 11 min on 16 vCPUs (Intel Xeon).", "r²SCAN+U single point with Berry-phase polarisation, 28 runs (18 atoms, 288 k-points, spin-polarised): 24 s to 1.8 min each on 16 vCPUs, summing to 31 min.", "HSE06 single point (18 atoms, 45 k-points, spin-polarised): 6.6 min on 16 vCPUs (Intel Xeon).", "HSE06 DFPT permittivity and Born charges with their ground state (18 atoms, 45 k-points, further k-points of its own for the field's response, spin-polarised): 9.1 min on 32 vCPUs (Intel Xeon).", "PBEsol+U single point, 4 runs (18 atoms, spin-polarised): from 11 s (30 k-points, light settings) to 15 s (45 k-points) on 4 vCPUs (Intel Xeon), summing to 52 s.", "PBEsol+U single point, 2 runs (18 atoms, spin-polarised): 12 s (240 k-points) and 25 s (180 k-points) on 16 vCPUs.", "PBEsol+U search for the lowest filling of the orbitals, 2 runs (18 atoms, 18 k-points, spin-polarised, light settings): 16 to 27 s each on 4 vCPUs (Intel Xeon).", "PBEsol+U relaxation (18 atoms, 96 k-points, spin-polarised, 8 steps): 26 s on 16 vCPUs (Intel Xeon).", "PBEsol+U single point with band energies, 3 runs (18 atoms, 180 k-points, spin-polarised): from 12 s (bands at 22 k-points) to 35 s (bands at 199 k-points) on 16 vCPUs, summing to 63 s.", "PBEsol+U DFPT Γ-point phonons, permittivity and Born charges with their ground state (18 atoms, 180 k-points, further k-points of its own for the field's response, spin-polarised): 3.4 min on 16 vCPUs (Intel Xeon).", "Together these used 19 vCPU-hours."]}}